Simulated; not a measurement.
{"formula": "V5CrFe2", "space_group": "I4/mmm", "property": "magnetic ordering temperature, exchange couplings and magnons", "method": {"name": "r²SCAN linear response, with a classical Monte Carlo", "program": "The DFT code and UppASD 6.0.2"}, "notes": ["The spins are turned slightly, with all the electrons free to relax, and the energy is mapped on E = −Σ J e·e over pairs of unit vectors, so a positive J favours parallel spins.", "The Curie–Weiss temperature is much rougher than an ordering temperature, and can have the wrong sign where couplings compete.", "A coupling's neighbours are the number of such pairs that an atom of its first site has, on average.", "An element's sites are numbered as they come in the structure.", "The remaining notes are on the crystal's structure and ground state.", "r²SCAN can give a metal moments that are too large, or that the real one lacks, and can choose the wrong order."], "caution": "Some of these results are doubtful; see the notes after them.", "structure": {"cell": {"a": 4.176, "c": 11.67}, "sites": [["V", "2a", 0, 0, 0], ["V", "8g", 0, 0.5, 0.1256], ["Cr", "2b", 0, 0, 0.5], ["Fe", "4e", 0, 0, 0.2506]], "relaxed_in": "r²SCAN", "starting_structure": "a calculated one from the Alexandria database"}, "values": {"curie_temperature_K": 1250, "mean_field_temperature_K": 1780, "curie_weiss_temperature_K": -3710, "model_keeps_the_order": true, "magnon_bandwidth_meV": 668, "spin_wave_stiffness_meV_Å2": 4340, "exchange_stiffness_pJ_per_m": 22, "mean_spins_with_what_they_induce_μB": {"V1": 1.17, "V2": 1.34, "Cr": 1.67, "Fe": 1.92}, "chief_couplings": [{"pair": "V2–Fe", "distance_Å": 2.54, "neighbours": 4, "spins": "opposed", "J_meV": -71.6}, {"pair": "V2–Fe", "distance_Å": 4.89, "neighbours": 8, "spins": "opposed", "J_meV": -10.6}, {"pair": "V1–V2", "distance_Å": 2.55, "neighbours": 8, "spins": "opposed", "J_meV": -48.7}, {"pair": "V2–Cr", "distance_Å": 2.55, "neighbours": 2, "spins": "opposed", "J_meV": -89.6}, {"pair": "V2–V2", "distance_Å": 2.9, "neighbours": 1, "spins": "parallel", "J_meV": -4.4}, {"pair": "V2–V2", "distance_Å": 2.93, "neighbours": 1, "spins": "parallel", "J_meV": -38.3}, {"pair": "V2–V2", "distance_Å": 2.95, "neighbours": 4, "spins": "parallel", "J_meV": -36.1}, {"pair": "Cr–Fe", "distance_Å": 2.91, "neighbours": 2, "spins": "parallel", "J_meV": -9.2}, {"pair": "Cr–Fe", "distance_Å": 4.16, "neighbours": 8, "spins": "parallel", "J_meV": -14.8}, {"pair": "V1–Fe", "distance_Å": 2.92, "neighbours": 2, "spins": "parallel", "J_meV": -7.3}]}, "ground_state": {"method": "r²SCAN", "program": "dft", "energy_above_hull_meV_per_atom": 0, "magnetic_order": "ferrimagnetic"}, "notes_on_the_results": {"notes": ["In this calculation it is a metal.", "All of one atom's couplings add up to: V1 +298, V2 +392, Cr +524, Fe +583 meV. In such a sum each counts as positive where it favours this order. The model fades them out between 12 and 24 Å, and each sum is of the faded ones, though the chief couplings are given whole. In the model, parallel spins lie 701 meV per spin above this order, with the structure held.", "In the model this order is stable against every small turn, so no spiral, canting or other order lies lower.", "Couplings that oppose this order cancel 43% of those that favour it. The Monte Carlo's figure is sensitive to errors in that share. In a ferrimagnet the Curie–Weiss temperature describes only the susceptibility far above the transition, and says little about the transition itself.", "The magnons are from linear spin-wave theory without anisotropy. Their stiffness is the geometric mean of three principal values that run from 3400 to 4900 meV Å². The higher magnons would be broadened by the electrons' spin flips.", "The response is on a k-mesh of 864 points, with a smearing of 0.1 eV.", "A metal's distant couplings converge slowly. In our test on 142 metals of up to 16 atoms, by the force theorem, a k-mesh 1.5 times as fine, with the couplings faded out by 36 Å, changed the mean-field temperature by a median 1%. It changed those stiffnesses and magnon speeds that we would give as values by a median 3%, and one in ten by over 14%, and it reversed the order's stability against small turns in 9 of the metals."]}, "run_times": {"this_property": ["r²SCAN single point (8 atoms, 147 k-points, spin-polarised, light settings): 8 s on 4 vCPUs (Intel Xeon).", "r²SCAN single point with exchange couplings (8 atoms, 864 k-points, spin-polarised): 15 min on 8 vCPUs (Intel Xeon).", "UppASD, classical Heisenberg Monte Carlo temperature scan with the model's ground state and spin waves (8 spins and 18,400 couplings per cell, supercells of some thousands of spins): 19 min on 4 vCPUs (Intel Xeon).", "Together these used 3.2 vCPU-hours."]}}